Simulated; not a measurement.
{"series": "H beside N on the O site of β-Ga₂O₃ in a stack of amorphous Al₂O₃ on β-Ga₂O₃(-201), by its depth at interface 1, β-Ga₂O₃(-201) under amorphous Al₂O₃", "what_changes": "its depth, and with it the local bonds and strain, which differ from site to site", "about": "These values are gathered from the members' own records, and the series may have further members that aren't given here. A pair of members is compared in the methods that have both. The methods disagree on it if two put it in opposite orders, each by more than any stated margin, and it's otherwise too close to tell if one is within that margin. Signs are counted likewise. A percentage is null where the mean size is within the margin. Agreement between methods doesn't show that they're right.", "quantities": [{"quantity": "the binding energy against the free atoms or radicals, in eV, with the Fermi level at mid-gap in β-Ga₂O₃", "methods_and_checks": ["Plane-wave PAW DFT, with waves that fade out about a cutoff of 510 eV and end at 561, the one k-point (¼, ¼, ¼) and 0.01 eV of Gaussian smearing. The meta-GGA r²SCAN and the screened hybrid HSE06 each relaxed all the atoms, at a fixed lattice. The learned potential PET-MAD proposed the forms. Each defect is in its lowest held charge, and a group such as OH is whole unless a note says otherwise. A layer's band edges are calculated apart, in the same functional on a k-mesh, and lined up by the potential at its inner atoms. They are the bulk material's, and lack a thin layer's confinement, though a monolayer's are those of the lone sheet. A crystal's have r²SCAN's shift from spin–orbit coupling, which nothing else has, and a glass's lie in the tails of its bands. Against 10 measured activation energies of H₂'s reaction with dangling bonds and of the H's loss, with zero-point terms, HSE06 was 0.35 eV off on average (16% of their size). That missed our marks, but beat predicting no change between like cases. The others' mean misses were: HISS 0.36 eV (17%), r²SCAN 0.39 eV (18%). At the Si and Ge of a channel, its barriers counted from H₂ in the gas were on average 0.33 eV too low (21%), and its energies to free an H atom 0.48 eV too high (18%). Some of the measured barriers count from H₂ dissolved in the oxide, which could move that first error by 0.1 eV (6%) either way. Those are all in Si, SiGe, SiC or SiO₂, and no other material's, passivant's or step's energy was checked. r²SCAN's anharmonic X–H stretches were on average 2.6% from 12 measured ones, some of them on free surfaces. That failed our check, as it did no better between like cases than predicting no change. Against 10 measured levels of dangling bonds at Si and SiC under SiO₂, HSE06 was 0.58 eV off on average (28% of the gap). That failed our check, as it did no better between like cases than predicting no change. On Si its +1/0 levels were on average 0.31 eV too low (28%), and its 0/−1 levels 0.13 eV too high (12%). On SiC those of a C adatom over a second-layer C, which may not be the measured centre, were 2.01 eV too high (62%). Against 46 measured levels of main-group defects in bulk crystals, placed in the middle of such stacks' channels, HSE06 gave a value for 43, and was 0.13 eV off on average (7% of the gap). That missed our marks, but beat predicting no change between like cases. Against 24 measured levels of transition metals placed likewise, HSE06 was 0.18 eV off on average (13% of the gap). That passed our check. Against 9 measured levels in insulators, which are less surely assigned, HSE06 gave a value for 7, and was 0.54 eV off on average (8% of the insulator's calculated gap), mostly too low. That missed our marks, but beat predicting no change between like cases. Against 36 measured valence offsets at insulators, HSE06 was 0.73 eV off on average (36% of their size), mostly too low. That missed our marks, but beat predicting no change between like cases. HSE06's isotropic hyperfine couplings were a median of 22% from 9 measured ones. That missed our marks, but beat predicting no change between like cases. For amorphous Al₂O₃ on β-Ga₂O₃(-201), the HSE06 barrier for holes from β-Ga₂O₃ into amorphous Al₂O₃, as a mean over its interfaces, is 0.77 eV (14% of the latter layer's calculated gap) under the median of 3 laboratories' measurements, which span 0.8 eV. On amorphous Al₂O₃ on β-Ga₂O₃(-201): The Al₂O₃ has partly ordered, following the crystal, with its O in five planes, so it is no true glass, though its band edges are taken as the glass's."], "members": [{"member": "at a depth of 1.1 Å (O145, which was bonded to three Ga)", "note": "In HSE06's charge +6, +5, +4, +3, +2 and +1 the passivant isn't bonded to N271, as it is in the rest. A level between the two sorts moves the passivant, which may have a barrier. Bare: In HSE06 these atoms have left their sites in the clean stack, by up to 2.2 Å: in charge +5 and +4, N271 and Al153; in charge +3 and +2, N271. The energies and levels of such a charge include that rearrangement. Bare: In HSE06's charge +5 and +4 the stack has rebonded well beyond the defect, and an atom over 5 Å away has moved by over 1 Å. Its energy and levels include that rearrangement. With the passivant: In HSE06 these atoms have left their sites in the clean stack, by up to 2.4 Å: in charge +6, +5, +4 and +3, N271 and Al153; in charge +2, Al153. The energies and levels of such a charge include that rearrangement. With the passivant: In HSE06's charge +6, +5, +4, +3 and +2 the stack has rebonded well beyond the defect, and an atom over 5 Å away has moved by over 1 Å. Its energy and levels include that rearrangement. ", "HSE06": 4.23, "HISS": 4.25, "r²SCAN": 4.15}, {"member": "at a depth of 3.3 Å (O103, which was bonded to three Ga)", "note": "In HSE06's charge +6, +5, +4, +3 and +1 the passivant isn't bonded to N271, as it is in the rest. A level between the two sorts moves the passivant, which may have a barrier. Bare: In HSE06 these atoms have left their sites in the clean stack, by up to 1.8 Å: in charge +5, Ga41. The energies and levels of such a charge include that rearrangement. Bare: In HSE06 the far atoms' potential fits the model of charge +5 and +4 poorly, so its correction is less sure. With the passivant: In HSE06 these atoms have left their sites in the clean stack, by up to 1.8 Å: in charge +6, Ga41. The energies and levels of such a charge include that rearrangement. With the passivant: In charge +1 the atoms ended in different forms in HSE06 and r²SCAN, so part of their difference is one of structure. With the passivant: In HSE06 the far atoms' potential fits the model of charge +6 and +5 poorly, so its correction is less sure.", "HSE06": 4.52, "HISS": 4.53, "r²SCAN": 4.49}, {"member": "at a depth of 5.9 Å (O65, which was bonded to four Ga)", "note": "At mid-gap HSE06 has the charge −1 when bare, and 0 with the passivant. Bare: In HSE06 these atoms have left their sites in the clean stack, by up to 2.0 Å: in charge +5, +4, +3 and +2, N271. The energies and levels of such a charge include that rearrangement. Bare: In charge +3 and +1 the atoms ended in different forms in HSE06 and r²SCAN, so part of their difference is one of structure. With the passivant: In r²SCAN the search found a lower electronic state for charge +6, whose energy is given without a relaxation of its own. With the passivant: In HSE06 these atoms have left their sites in the clean stack, by up to 1.9 Å: in charge +6, +5 and +4, N271. The energies and levels of such a charge include that rearrangement. ", "HSE06": 3.86, "HISS": 4.0, "r²SCAN": 3.57}], "agreement": {"margin": 0.05, "all methods": {"on_each_member's_sign": {"agree": 3, "disagree": 0}, "on_each_pair's_order": {"agree": 3, "disagree": 0}}, "HISS against HSE06": {"on_each_member's_sign": {"agree": 3, "disagree": 0}, "on_each_pair's_order": {"agree": 3, "disagree": 0}, "mean_difference": 0.0567, "mean_absolute_difference_as_percent_of_the_mean_size": 1.3, "mean_absolute_difference_in_changes_between_members_as_percent_of_their_mean_size": 19.7}, "r²SCAN against HSE06": {"on_each_member's_sign": {"agree": 3, "disagree": 0}, "on_each_pair's_order": {"agree": 3, "disagree": 0}, "mean_difference": -0.133, "mean_absolute_difference_as_percent_of_the_mean_size": 3.2, "mean_absolute_difference_in_changes_between_members_as_percent_of_their_mean_size": 39.4}}}, {"quantity": "the energy that passivation takes up, in eV, with atoms exchanged with their elements and the Fermi level at mid-gap in β-Ga₂O₃", "methods_and_checks": ["Plane-wave PAW DFT, with waves that fade out about a cutoff of 510 eV and end at 561, the one k-point (¼, ¼, ¼) and 0.01 eV of Gaussian smearing. The meta-GGA r²SCAN and the screened hybrid HSE06 each relaxed all the atoms, at a fixed lattice. The learned potential PET-MAD proposed the forms. Each defect is in its lowest held charge, and a group such as OH is whole unless a note says otherwise. A layer's band edges are calculated apart, in the same functional on a k-mesh, and lined up by the potential at its inner atoms. They are the bulk material's, and lack a thin layer's confinement, though a monolayer's are those of the lone sheet. A crystal's have r²SCAN's shift from spin–orbit coupling, which nothing else has, and a glass's lie in the tails of its bands. Against 10 measured activation energies of H₂'s reaction with dangling bonds and of the H's loss, with zero-point terms, HSE06 was 0.35 eV off on average (16% of their size). That missed our marks, but beat predicting no change between like cases. The others' mean misses were: HISS 0.36 eV (17%), r²SCAN 0.39 eV (18%). At the Si and Ge of a channel, its barriers counted from H₂ in the gas were on average 0.33 eV too low (21%), and its energies to free an H atom 0.48 eV too high (18%). Some of the measured barriers count from H₂ dissolved in the oxide, which could move that first error by 0.1 eV (6%) either way. Those are all in Si, SiGe, SiC or SiO₂, and no other material's, passivant's or step's energy was checked. r²SCAN's anharmonic X–H stretches were on average 2.6% from 12 measured ones, some of them on free surfaces. That failed our check, as it did no better between like cases than predicting no change. Against 10 measured levels of dangling bonds at Si and SiC under SiO₂, HSE06 was 0.58 eV off on average (28% of the gap). That failed our check, as it did no better between like cases than predicting no change. On Si its +1/0 levels were on average 0.31 eV too low (28%), and its 0/−1 levels 0.13 eV too high (12%). On SiC those of a C adatom over a second-layer C, which may not be the measured centre, were 2.01 eV too high (62%). Against 46 measured levels of main-group defects in bulk crystals, placed in the middle of such stacks' channels, HSE06 gave a value for 43, and was 0.13 eV off on average (7% of the gap). That missed our marks, but beat predicting no change between like cases. Against 24 measured levels of transition metals placed likewise, HSE06 was 0.18 eV off on average (13% of the gap). That passed our check. Against 9 measured levels in insulators, which are less surely assigned, HSE06 gave a value for 7, and was 0.54 eV off on average (8% of the insulator's calculated gap), mostly too low. That missed our marks, but beat predicting no change between like cases. Against 36 measured valence offsets at insulators, HSE06 was 0.73 eV off on average (36% of their size), mostly too low. That missed our marks, but beat predicting no change between like cases. HSE06's isotropic hyperfine couplings were a median of 22% from 9 measured ones. That missed our marks, but beat predicting no change between like cases. For amorphous Al₂O₃ on β-Ga₂O₃(-201), the HSE06 barrier for holes from β-Ga₂O₃ into amorphous Al₂O₃, as a mean over its interfaces, is 0.77 eV (14% of the latter layer's calculated gap) under the median of 3 laboratories' measurements, which span 0.8 eV. On amorphous Al₂O₃ on β-Ga₂O₃(-201): The Al₂O₃ has partly ordered, following the crystal, with its O in five planes, so it is no true glass, though its band edges are taken as the glass's."], "members": [{"member": "at a depth of 1.1 Å (O145, which was bonded to three Ga)", "note": "In HSE06's charge +6, +5, +4, +3, +2 and +1 the passivant isn't bonded to N271, as it is in the rest. A level between the two sorts moves the passivant, which may have a barrier. Bare: In HSE06 these atoms have left their sites in the clean stack, by up to 2.2 Å: in charge +5 and +4, N271 and Al153; in charge +3 and +2, N271. The energies and levels of such a charge include that rearrangement. Bare: In HSE06's charge +5 and +4 the stack has rebonded well beyond the defect, and an atom over 5 Å away has moved by over 1 Å. Its energy and levels include that rearrangement. With the passivant: In HSE06 these atoms have left their sites in the clean stack, by up to 2.4 Å: in charge +6, +5, +4 and +3, N271 and Al153; in charge +2, Al153. The energies and levels of such a charge include that rearrangement. With the passivant: In HSE06's charge +6, +5, +4, +3 and +2 the stack has rebonded well beyond the defect, and an atom over 5 Å away has moved by over 1 Å. Its energy and levels include that rearrangement. ", "HSE06": -1.97, "HISS": -1.98, "r²SCAN": -1.81}, {"member": "at a depth of 3.3 Å (O103, which was bonded to three Ga)", "note": "In HSE06's charge +6, +5, +4, +3 and +1 the passivant isn't bonded to N271, as it is in the rest. A level between the two sorts moves the passivant, which may have a barrier. Bare: In HSE06 these atoms have left their sites in the clean stack, by up to 1.8 Å: in charge +5, Ga41. The energies and levels of such a charge include that rearrangement. Bare: In HSE06 the far atoms' potential fits the model of charge +5 and +4 poorly, so its correction is less sure. With the passivant: In HSE06 these atoms have left their sites in the clean stack, by up to 1.8 Å: in charge +6, Ga41. The energies and levels of such a charge include that rearrangement. With the passivant: In charge +1 the atoms ended in different forms in HSE06 and r²SCAN, so part of their difference is one of structure. With the passivant: In HSE06 the far atoms' potential fits the model of charge +6 and +5 poorly, so its correction is less sure.", "HSE06": -2.26, "HISS": -2.27}, {"member": "at a depth of 5.9 Å (O65, which was bonded to four Ga)", "note": "At mid-gap HSE06 has the charge −1 when bare, and 0 with the passivant. Bare: In HSE06 these atoms have left their sites in the clean stack, by up to 2.0 Å: in charge +5, +4, +3 and +2, N271. The energies and levels of such a charge include that rearrangement. Bare: In charge +3 and +1 the atoms ended in different forms in HSE06 and r²SCAN, so part of their difference is one of structure. With the passivant: In r²SCAN the search found a lower electronic state for charge +6, whose energy is given without a relaxation of its own. With the passivant: In HSE06 these atoms have left their sites in the clean stack, by up to 1.9 Å: in charge +6, +5 and +4, N271. The energies and levels of such a charge include that rearrangement. ", "HSE06": -1.59, "HISS": -1.74, "r²SCAN": -1.23}]}, {"quantity": "the level +6/+5 with the passivant, in eV over the valence edge of β-Ga₂O₃"}, {"quantity": "the level +5/+4 with the passivant, in eV over the valence edge of β-Ga₂O₃"}, {"quantity": "the level +4/+3 with the passivant, in eV over the valence edge of β-Ga₂O₃"}, {"quantity": "the level +3/+2 with the passivant, in eV over the valence edge of β-Ga₂O₃"}, {"quantity": "the level +2/+1 with the passivant, in eV over the valence edge of β-Ga₂O₃"}, {"quantity": "the level +2/0 with the passivant, in eV over the valence edge of β-Ga₂O₃"}, {"quantity": "the level +1/0 with the passivant, in eV over the valence edge of β-Ga₂O₃"}]}